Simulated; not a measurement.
{"formula": "Ti3MoIr2", "space_group": "Cmmm", "property": "relaxed structure and formation energy", "method": {"name": "r²SCAN", "program": "dft", "known_error": "On alloys and other crystals with few anions or none in our tests, it missed measured formation enthalpies by 0.05 eV per atom and volumes by 1.5% on average. Its competing phases and elements may have used one too. Put on one zero, their energies agreed within 0.13 meV per atom in nine of ten, but about one magnetic run in fifty ended in another state."}, "notes": ["A learned potential took the relaxation's first steps, and DFT finished it. No distortion of lower symmetry was looked for, except any that an order of spins or orbitals brings, so the crystal may be unstable against one.", "The values with spin–orbit coupling rest on a further run, with no atom moved. All the others leave it out.", "The hull is built from a list of measured and predicted phases of these elements, in the same method. Most of those were relaxed by a learned potential and then loosely by DFT, which in a few left the potential's cell as it was.", "In our tests the cohesive energies of 22 transition metals missed by 0.4 eV per atom on average, and a compound carries its elements' errors in proportion.", "The states at the Fermi level are averaged over about 0.1 eV.", "A label such as Ti1 counts that element's sites, in the structure's order.", "The formation energy is relative to ω-Ti (lower in r²SCAN than its usual form), bcc Mo and fcc Ir.", "Our list of phases has no other structure of this formula, so none was compared."], "structure": {"cell": {"a": 4.401, "b": 13.165, "c": 3.099}, "sites": [["Ti", "2a", 0, 0, 0], ["Ti", "4i", 0, 0.3368, 0], ["Mo", "2c", 0.5, 0, 0.5], ["Ir", "4j", 0, 0.1683, 0.5]], "relaxed_in": "r²SCAN", "before_relaxation": {"source": "a calculated one from the Alexandria database", "space_group": "Cmmm", "cell": {"a": 4.409, "b": 13.205, "c": 3.13}, "sites": [["Ti", "2a", 0, 0, 0], ["Ti", "4i", 0, 0.3365, 0], ["Mo", "2c", 0.5, 0, 0.5], ["Ir", "4j", 0, 0.1683, 0.5]]}}, "values": {"formation_energy_eV_per_atom": -0.811, "energy_above_hull_meV_per_atom": 0, "cohesive_energy_eV_per_atom": 6.47, "band_gap_eV": 0.0, "states_at_fermi_level_per_eV_per_atom": 0.37, "unenhanced_sommerfeld_coefficient_mJ_per_K2_per_mol_of_atoms": 0.86, "density_g_per_cm3": 11.54, "volume_Å3_per_atom": 14.96, "magnetic_order": "none", "formation_energy_with_spin_orbit_eV_per_atom": -0.808, "band_gap_with_spin_orbit_eV": 0.0, "states_at_fermi_level_with_spin_orbit_per_eV_per_atom": 0.36, "dimensions_of_bonding": 3, "is_polar": false, "nearest_neighbours_Å": {"Ti–Mo": 2.65, "Ti–Ir": 2.69}, "neighbours": {"Ti1": "4 Mo at 2.69 Å, 4 Ir at 2.70 Å and 6 Ti (4 at 3.08 and 2 at 3.10 Å)", "Ti2": "2 Mo at 2.65 Å, 6 Ir (4 at 2.69 and 2 at 2.71 Å) and 6 Ti (2 at 3.08, 2 at 3.10 and 2 at 3.17 Å)", "Mo": "8 Ti (4 at 2.65 and 4 at 2.69 Å), 2 Mo at 3.10 Å and 4 Ir at 3.12 Å", "Ir": "8 Ti (4 at 2.69, 2 at 2.70 and 2 at 2.71 Å), 4 Ir (2 at 3.08 and 2 at 3.10 Å) and 2 Mo at 3.12 Å"}, "lowest_mixture_of_other_formulas": [{"formula": "Ti4MoIr3", "space_group": "I4/mmm", "share_of_atoms": 0.667, "formation_energy_eV_per_atom": -0.863, "structure_is_from": "Alexandria"}, {"formula": "Ti2MoIr", "space_group": "Fm-3m", "share_of_atoms": 0.333, "formation_energy_eV_per_atom": -0.68, "structure_is_from": "the Materials Project"}], "energy_above_that_mixture_meV_per_atom": -9}, "notes_on_the_results": {"notes": ["The relaxed crystal is itself among the listed phases, one from Alexandria.", "No lower state came from starting with parallel spins."]}, "run_times": {"relaxation_and_ground_state": ["The learned potential PET-MAD, first guess at the structure, which DFT may not use (6 atoms): 15 s on 4 vCPUs (AMD EPYC).", "r²SCAN single point, 5 runs (6 atoms): from 9 s (96 k-points, spin-polarised) to 15 s (336 k-points, spin-polarised, light settings) on 4 vCPUs (AMD EPYC), summing to 62 s.", "r²SCAN relaxation (6 atoms, 384 k-points, 5 steps): 19 s on 4 vCPUs (AMD EPYC).", "r²SCAN relaxation (6 atoms, 972 k-points, 4 steps): 10 s on 16 vCPUs (AMD EPYC).", "r²SCAN single point with band energies (6 atoms, 486 k-points, bands at 375 k-points): 10 s on 16 vCPUs (AMD EPYC).", "r²SCAN single point with density of states (6 atoms, 256 k-points, 2,048-point k-mesh for the density of states): 17 s on 4 vCPUs (AMD EPYC).", "r²SCAN+SOC single point with density of states (6 atoms, 256 k-points, 2,048-point k-mesh for the density of states): 22 s on 16 vCPUs (AMD EPYC).", "Together these used 19 vCPU-minutes."]}}